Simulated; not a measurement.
{"formula": "CaY2ZrO6", "space_group": "R3", "property": "second-order optical susceptibility", "method": {"name": "r²SCAN perturbation theory to third order, for the electrons at low frequency with the ions held", "program": "The DFT code, with our own scripts for the figures over directions", "known_error": "In our tests on 17 crystals with gaps over 1.5 eV in r²SCAN, a main entry was typically 15% from the one measured with infrared light and at worst 3 times it, in NaNO₂, and small entries were far rougher."}, "notes": ["The response has local fields but no excitons, and keeps r²SCAN's own gap, which is about 5.2 eV on its k-mesh, though a mesh can miss the band edges.", "d is half of χ⁽²⁾, in Voigt's notation with x along a and z along c. Symmetry, and Kleinman's at low frequency, gives the entries that aren't listed, and all change sign in the inverted crystal.", "A powder's d is Kurtz and Perry's root mean square over orientations, which ignores phase matching. The largest d is a size, without its sign.", "Miller's ratio is the powder's d over the cube of the mean linear susceptibility.", "The remaining notes are on the crystal's structure and ground state.", "The gap in r²SCAN is typically 20 to 30% too narrow, by our tests."], "structure": {"cell": {"a": 5.707, "c": 14.949}, "sites": [["Ca", "3a", 0, 0, 0], ["Y", "3a", 0, 0, 0.2188], ["Y", "3a", 0, 0, 0.7207], ["Zr", "3a", 0, 0, 0.5086], ["O", "9b", 0.01, 0.3697, 0.7807], ["O", "9b", 0.0586, 0.6748, 0.2741]], "relaxed_in": "r²SCAN", "starting_structure": "a calculated one from the Alexandria database"}, "values": {"powder_d_pm_per_V": 0.75, "largest_d_with_pump_and_harmonic_polarised_alike_pm_per_V": 1.11, "light_polarised_for_that_d": "at θ = 74° from z and φ = 5° from x", "d_pm_per_V": {"d11": 0.93, "d31": 0.33, "d22": -0.26, "d33": 0.17}, "refractive_indices_for_light_polarised": {"across c": 1.985, "along c": 1.93}, "miller_ratio_pm_per_V": 0.032}, "ground_state": {"method": "r²SCAN", "program": "dft", "energy_above_hull_meV_per_atom": 43, "magnetic_order": "none"}, "run_times": {"this_property": ["r²SCAN DFPT Raman tensors and χ⁽²⁾ with their ground state (10 atoms, 3×3×3 k-mesh, further k-points of its own for the field's response): 54 s on 16 vCPUs (Intel Xeon)."]}}